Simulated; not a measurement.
{"formula": "Sr2Al2Si", "space_group": "C2/m", "property": "relaxed structure and formation energy", "method": {"name": "r²SCAN", "program": "dft", "known_error": "On alloys and other crystals with few anions or none in our tests, it missed measured formation enthalpies by 0.05 eV per atom and volumes by 1.5% on average. Its competing phases and elements may have used any of our builds. Put on one zero, their energies agreed within 0.13 meV per atom in nine of ten, but about one magnetic run in fifty ended in another state."}, "notes": ["A learned potential took the relaxation's first steps, and DFT finished it. No distortion of lower symmetry was looked for, except any that an order of spins or orbitals brings, so the crystal may be unstable against one.", "The hull is built from a list of measured and predicted phases of these elements, in the same method. Most of those were relaxed by a learned potential and then loosely by DFT, which in a few left the potential's cell as it was.", "The states at the Fermi level are averaged over about 0.1 eV.", "A label such as Sr1 counts that element's sites, in the structure's order.", "The formation energy is relative to fcc Sr (ferromagnetic in r²SCAN, unlike the real metal; the moments lower that metal by about 8 meV per Sr atom), fcc Al and diamond Si.", "Our list of phases has no other structure of this formula, so none was compared."], "structure": {"cell": {"a": 12.401, "b": 4.228, "c": 11.602, "beta": 113.5}, "sites": [["Sr", "4i", 0.109, 0, 0.3951], ["Sr", "4i", 0.2861, 0, 0.8554], ["Al", "4i", 0.0327, 0, 0.9103], ["Al", "4i", 0.3916, 0, 0.3842], ["Si", "4i", 0.4352, 0, 0.1864]], "relaxed_in": "r²SCAN", "before_relaxation": {"source": "a calculated one from the Alexandria database", "space_group": "C2/m", "cell": {"a": 12.376, "b": 4.218, "c": 11.637, "beta": 113.33}, "sites": [["Sr", "4i", 0.1079, 0, 0.3947], ["Sr", "4i", 0.2878, 0, 0.8565], ["Al", "4i", 0.0331, 0, 0.9101], ["Al", "4i", 0.3881, 0, 0.3823], ["Si", "4i", 0.4333, 0, 0.1861]]}}, "values": {"formation_energy_eV_per_atom": -0.36, "energy_above_hull_meV_per_atom": 69, "cohesive_energy_eV_per_atom": 3.45, "band_gap_eV": 0.0, "states_at_fermi_level_per_eV_per_atom": 0.27, "unenhanced_sommerfeld_coefficient_mJ_per_K2_per_mol_of_atoms": 0.63, "density_g_per_cm3": 3.06, "volume_Å3_per_atom": 27.89, "magnetic_order": "none", "dimensions_of_bonding": 3, "is_polar": false, "nearest_neighbours_Å": {"Al–Si": 2.5, "Sr–Al": 3.27, "Sr–Si": 3.29}, "neighbours": {"Sr1": "6 Al at 3.27 to 3.56 Å, 2 Si at 3.29 Å and 7 Sr at 3.98 to 4.30 Å", "Sr2": "4 Si (2 at 3.34, 1 at 3.54 and 1 at 3.68 Å), 7 Al at 3.45 to 3.56 Å and 6 Sr (2 at 4.20, 2 at 4.23 and 2 at 4.35 Å)", "Al1": "2 Si at 2.50 Å, 1 Al at 2.52 Å and 6 Sr at 3.27 to 3.56 Å", "Al2": "1 Si at 2.56 Å, 1 Al at 2.95 Å (Si–Al–Al 112°) and 7 Sr at 3.32 to 3.56 Å", "Si": "3 Al (2 at 2.50 and 1 at 2.56 Å) and 6 Sr at 3.29 to 3.68 Å"}, "lowest_mixture_of_other_formulas": [{"formula": "Sr3Al2Si2", "space_group": "Immm", "share_of_atoms": 0.7, "formation_energy_eV_per_atom": -0.483, "structure_is_from": "the Materials Project"}, {"formula": "SrAl2", "space_group": "Imma", "share_of_atoms": 0.3, "formation_energy_eV_per_atom": -0.3, "structure_is_from": "the Materials Project"}], "energy_above_that_mixture_meV_per_atom": 69}, "notes_on_the_results": {"notes": ["No moments survive from a start with parallel spins.", "Its electrons could fill whole bands, but these overlap the next by at least 1.32 eV."]}, "run_times": {"relaxation_and_ground_state": ["The learned potential PET-MAD, first guess at the structure, which DFT may not use (10 atoms): 19 s on 4 vCPUs (AMD EPYC).", "r²SCAN single point, 2 runs (10 atoms): 7 s (135 k-points, light settings) and 11 s (36 k-points, spin-polarised) on 4 vCPUs (AMD EPYC).", "r²SCAN single point, 2 runs (10 atoms): 10 s (135 k-points, spin-polarised, light settings) and 18 s (384 k-points) on 16 vCPUs (AMD EPYC).", "r²SCAN relaxation (10 atoms, 162 k-points, 6 steps): 15 s on 16 vCPUs (AMD EPYC).", "r²SCAN single point with band energies (10 atoms, 180 k-points, bands at 236 k-points): 10 s on 16 vCPUs (AMD EPYC).", "Together these used 17 vCPU-minutes."]}}